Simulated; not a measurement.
{"formula": "WRh9Ga2", "space_group": "P4/mmm", "property": "orbital make-up of the electronic states", "method": {"name": "r²SCAN, with Löwdin's projections of the states", "program": "our DFT code", "known_error": "In our tests on 61 crystals, our DFT code and VASP agreed within 0.05 eV on a centre and 1 point on a share nine times in ten, but another choice of orbitals often changes a share by 10 to 60% of itself, and typically moves a centre by 0.1 eV, or by 0.3 for an early metal's d and 0.7 for a metal's p."}, "notes": ["Our DFT code projects the states on free atoms' orbitals, made orthogonal by Löwdin's method, and our own script averages over energy, so counts and shares are approximate.", "A shell's centre is the mean energy of the middle 80% of its filled states, over all its element's atoms, and its marks are the means around their 10% and 90% points. Its count includes its share of the bonds, so a formally empty shell has one too.", "Energies are from the Fermi level, and states are counted down to −12 eV, or −17 for W 5d, Ga 4s and Ga 4p. A shell may have gaps between its marks, so its centre is a mean and needn't be a level. Weight in a distant band can pull a mark far out, and the centre too.", "Densities of states are of both spins, and are converged to about 5%, except beside narrow peaks and in dips. Those at the Fermi level are averaged over about 0.1 eV, so beside a steep edge they take in its tail.", "The rest of the states lies in shells that aren't named, such as most elements' outer s, or in no orbital, as between the atoms. Most metals' empty p shells aren't projected on, so their neighbours' counts and shares take in part of that weight.", "These states are calculated without spin–orbit coupling, which would split W 5d."], "values": {"filled_shells": {"W 5d": {"electrons_per_atom": 4.7, "centre_eV": -3.6, "lower_mark_eV": -5.7, "upper_mark_eV": -1.1}, "Rh 4d": {"electrons_per_atom": 8.2, "centre_eV": -2.8, "lower_mark_eV": -5.2, "upper_mark_eV": -0.6}, "Ga 4s": {"electrons_per_atom": 1.1, "centre_eV": -7.16, "lower_mark_eV": -8.7, "upper_mark_eV": -1.5}, "Ga 4p": {"electrons_per_atom": 2.1, "centre_eV": -3.88, "lower_mark_eV": -6.1, "upper_mark_eV": -1.3}}, "states_at_the_fermi_level_per_eV_per_atom": 0.91, "mean_states_per_eV_per_atom_in_ranges_from_the_fermi_level": {"−1.5 to 0 eV": 1.29, "−0.3 to 0 eV": 1.07, "0 to 0.3 eV": 0.72, "0 to 1.5 eV": 0.61}, "shares_at_the_fermi_level_percent": {"Rh 4d": 77, "W 5d": 5, "Ga 4s": 4, "Ga 4p": 3, "the rest": 10}, "states_at_the_fermi_level_per_eV_per_atom_of_its_element": {"W 5d": 0.55, "Rh 4d": 0.94, "Ga 4s": 0.22, "Ga 4p": 0.18}}, "structure": {"cell": {"a": 3.821, "c": 11.434}, "sites": [["W", "1a", 0, 0, 0], ["Rh", "1c", 0.5, 0.5, 0], ["Rh", "2e", 0, 0.5, 0.5], ["Rh", "2h", 0.5, 0.5, 0.3312], ["Rh", "4i", 0, 0.5, 0.1635], ["Ga", "2g", 0, 0, 0.3386]], "relaxed_in": "r²SCAN", "starting_structure": "a calculated one, made by putting other elements into a structure from the Materials Project or the Crystallography Open Database and relaxing it with the learned potential PET-OMat"}, "ground_state": {"method": "r²SCAN", "program": "our DFT code", "energy_above_hull_meV_per_atom": 39, "magnetic_order": "none"}, "notes_on_the_results": {"notes": ["Within 1.5 eV of the Fermi level the density of states, per eV and atom and averaged over about 0.1 eV, is highest (1.66) at −1.05 eV. Within 1.5 eV of the Fermi level it is lowest (0.39) at the upper end of that range."]}, "run_times": {"this_property": ["Our DFT code, r²SCAN single point with density of states (12 atoms, 243 k-points, 1,734-point k-mesh for the density of states): 21 s on 16 vCPUs (AMD EPYC)."]}}